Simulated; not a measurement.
{"formula": "Sr2HgP2", "space_group": "Cmc2_1", "property": "spin–orbit splittings at the band edges", "method": {"name": "r²SCAN with spin–orbit coupling", "program": "dft", "known_error": "In our tests on 11 semiconductors with no atom heavier than tellurium, r²SCAN's split-off energies were typically 5% under the measured ones (in Carrier and Wei, arXiv:cond-mat/0403409), while its gaps are usually too narrow, and its spin splittings have had only one test against measurement (Sakano et al., arXiv:1205.3005)."}, "notes": ["The bands, and so the gap, were made self-consistent with spin–orbit coupling, with no atom moved.", "The remaining notes are on the crystal's structure and ground state.", "Without spin–orbit coupling, a narrow gap in r²SCAN+rVV10 of a compound of Sb, Te, Hg or Tl can be too wide as well as too narrow."], "structure": {"cell": {"a": 4.327, "b": 16.539, "c": 7.426}, "sites": [["Sr", "4a", 0, 0.0344, 0], ["Sr", "4a", 0, 0.2028, 0.3446], ["Hg", "4a", 0, 0.4013, 0.1553], ["P", "4a", 0, 0.1755, 0.751], ["P", "4a", 0, 0.4366, 0.7945]], "relaxed_in": "r²SCAN+rVV10", "starting_structure": "a calculated one from the Open Quantum Materials Database"}, "values": {"r²SCAN_gap_without_the_coupling_eV": 0.74, "r²SCAN_gap_with_the_coupling_eV": 0.75, "valence_top_at": "Γ", "conduction_bottom_at": "Γ", "valence_spin_splitting_meV": 0, "valence_spin_splitting_coefficient_α_eV_Å": 0.28, "conduction_spin_splitting_meV": 0, "conduction_spin_splitting_coefficient_α_eV_Å": 0.12}, "ground_state": {"method": "r²SCAN+rVV10", "program": "dft", "energy_above_hull_meV_per_atom": 0, "magnetic_order": "none"}, "notes_on_the_results": {"notes": ["Without the coupling, the valence edge at Γ has three levels within 243 meV. With it, the second pair of levels there lies 223 meV lower than the first, and the third 269 meV lower. The closest fit to one threefold level has a split-off energy of 64 meV. That doesn't count as a value, since unrelated levels can fit an energy so far under their spread by chance.", "Without the coupling, the conduction edge isn't a threefold level that lies clear of the other bands, so it gets no split-off energy.", "Spins at the valence edge: the band's two branches lie within 1 meV of each other. Near Γ they part by 2αk, with a linear coefficient α of 0.28 eV Å along [1 0 0] and next to nothing across it. The spins keep mostly to one axis, along [0 1 0]. Their component along it makes up 100% of their squared length, with each direction of k weighted by its splitting squared. Rashba's pattern makes up 57% of the spins' squared length, with the same weights.", "Spins at the conduction edge: the band's two branches lie within 1 meV of each other. Near Γ they part by 2αk, with a linear coefficient α of 0.12 eV Å along [1 0 0], 0.05 along [0 1 0], and next to nothing at right angles to both. The spins circle round the point at right angles to k, in Rashba's pattern. Their component along any one axis makes up at most 82% of their squared length, with each direction of k weighted by its splitting squared. Rashba's pattern makes up 88% of the spins' squared length, with the same weights."]}, "run_times": {"this_property": ["r²SCAN single point, 2 runs (10 atoms): 16 s (40 k-points) and 26 s (160 k-points) on 4 vCPUs (Intel Xeon).", "r²SCAN single point with band energies (10 atoms, 120 k-points, bands at 98 k-points): 7 s on 16 vCPUs (AMD EPYC).", "r²SCAN single point with band energies (10 atoms, 120 k-points, bands at 4 k-points): 21 s on 4 vCPUs (Intel Xeon).", "r²SCAN+SOC single point with band energies (10 atoms, 60 k-points, with a search for the band edges over many further k-points): 20 s on 16 vCPUs (AMD EPYC).", "Together these used 11 vCPU-minutes."]}}